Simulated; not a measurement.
{"formula": "KGdCu2F8", "space_group": "I422", "property": "magnetic ground state among collinear orders", "method": {"name": "r²SCAN+U (U = 3 eV on Cu)", "program": "dft", "known_error": "It can choose the wrong order, or give one to a crystal that really has none, and on three antiferromagnets of divalent Cu in our tests, r²SCAN with a U made the strongest coupling 1.3 to 1.9 times the measured one. Its competing phases and elements may have used any of our builds. Put on one zero, their energies agreed within 0.13 meV per atom in nine of ten, but about one magnetic run in fifty ended in another state."}, "notes": ["The moments are spins alone, and a site's is that within a sphere whose radius is about 0.4 of its atom's shortest bond.", "In our tests on five chlorides and bromides, the gap in r²SCAN with a U was up to 1.5 eV too narrow. We have tested no fluoride, whose gap may be several eV too narrow."], "caution": "Some of these results are doubtful; see the notes after them.", "values": {"magnetic_order": "antiferromagnetic", "kind_of_order_is_decided_in_this_method": false, "net_moment_μB_per_formula_unit": 0.0, "site_moments_μB": {"Gd": [6.88, -6.88], "Cu": [0.79, -0.79], "F": [0.05, -0.05]}, "list_of_orders": [{"order": "the ground state's order (spins opposed in none of the Cu–Cu pairs at 4.01 Å, all at 5.18 Å and half of the Cu–Gd pairs at 3.84 Å)", "energy_meV_per_magnetic_atom": -0.4}, {"order": "spins opposed in all of the Cu–Cu pairs at 4.01 Å, none at 5.18 Å and half of the Cu–Gd pairs at 3.84 Å", "energy_meV_per_magnetic_atom": -0.3}, {"order": "spins opposed in half of the Cu–Cu pairs at 4.01 Å, all at 5.18 Å and half of the Cu–Gd pairs at 3.84 Å", "energy_meV_per_magnetic_atom": -0.2}, {"order": "parallel spins", "energy_meV_per_magnetic_atom": 0}, {"order": "Cu opposed to Gd (spins opposed in none of the Cu–Cu pairs at 4.01 Å, none at 5.18 Å and all of the Cu–Gd pairs at 3.84 Å)", "energy_meV_per_magnetic_atom": 0.1}]}, "structure": {"cell": {"a": 5.667, "c": 10.363}, "sites": [["K", "2a", 0, 0, 0], ["Gd", "2b", 0, 0, 0.5], ["Cu", "4d", 0, 0.5, 0.25], ["F", "16k", 0.1463, 0.307, 0.6243]], "relaxed_in": "r²SCAN+U (U = 3 eV on Cu)", "starting_structure": "a calculated one, made by putting other elements into a structure from the Materials Project or the Crystallography Open Database and relaxing it with the learned potential PET-OMat"}, "ground_state": {"method": "r²SCAN+U", "program": "dft", "energy_above_hull_meV_per_atom": 21}, "notes_on_the_results": {"notes": ["By their coarse meshes of k-points, the list's energies can be several meV off.", "The lowest orders that were compared lie within 1 meV per magnetic atom of each other, so in this method the crystal would order only below about 10 K, if at all, unless other pairs of spins couple more strongly.", "The magnetic order is undecided, since the lowest states are too close to rank with confidence. One of them has a net moment of 9.0 μB per formula unit, and the values are for another. Cu spins are parallel out to 4.01 Å, and opposed in all of the Cu–Cu pairs at 5.18 Å and in none at 5.67 Å. Gd spins are parallel out to 5.67 Å, and opposed in all of the Gd–Gd pairs at 6.55 Å and in none at 8.02 Å. The spins form (001) layers 2.6 Å apart, two up and two down.", "This is the lowest state found from nine collinear starts. The list's distances and energies, per Gd or Cu atom, are from rougher runs with fewer k-points, on the structure relaxed from parallel spins. With the full k-points, and relaxed only where that promised a gain, this state lies 0.4 meV per Gd or Cu atom below parallel spins. Relaxing this order promised next to no gain, so its structure is the one to which the parallel start relaxed. The gap depends on the order: in r²SCAN+U and on the same k-points, another state, with a net moment of 9.0 μB per formula unit, has a gap that is 0.38 eV narrower. The list leaves out further states, from −0.2 up.", "The electrons with a U may settle in several states, and this is the lowest that a search found in this cell."]}}